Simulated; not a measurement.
{"material": "amorphous AlScO₃ on 4H-SiC", "family": "amorphous insulators on GaN and silicon carbide", "design": {"channel": "4H-SiC", "host": "Al", "guest": "Sc", "share": 0.5, "nitrogen": 0}, "what": "one periodic stack of amorphous AlScO₃ and 4H-SiC(0001), with two interfaces", "formula": "Al21Sc21C120H24O75Si120", "method": "Quenched from the melt with the learned potential PET-MAD, and partly relaxed in r²SCAN with the channel's inner planes held. The barriers use this stack's line-up, HSE06 edges for the channel, and dielectric-dependent PBE0 edges for the vibrating glass. The channel is two mirrored halves, whose backs are capped with hydrogen and face each other across a gap.", "check_against_measurements": {"summary": "Barriers for holes were compared with 18 photoemission values from three groups, mostly of simple oxides on GaN. A change of insulator within one group's values was 0.63 eV off, against 1.03 eV for predicting no change, but among the metal oxides alone it was hardly better than predicting no change. Barriers for electrons failed the same check (1.6 eV off, no better than no change), and oxynitrides, the interface's own dipole and the other properties are unchecked.", "properties": {"barrier for holes": {"bar": "missed, with an error in a change of 0.63 eV, where 0.5 was allowed and predicting no change gives 1.03", "least_change_taken_as_resolved": "0.65 eV"}}, "failed": {"barrier for electrons": "an error in a change of 1.63 eV, against a bar of 0.50 and 1.60 for predicting no change"}}, "caveats": ["The hybrid's gaps of these glasses can miss those of real films by about 2 eV either way. Silica's is 9.9 eV against a measured 8.9 (Afanas'ev and Stesmans, 2000), and MgO's barriers on GaN are 2.3 eV for holes and 0.1 for electrons, against a measured 1.2 and 2.8 (Supardan and colleagues, 2019)."], "caution": "Some of these results are doubtful; see the notes after them.", "against_photoemission": "This very pair wasn't compared. In the check's Al₂O₃ on 4H-SiC, the insulator's conduction edge over the channel's valence edge is 0.82 eV below one group's measured value, and the barrier for holes is 0.71 eV above one group's measured value. In the check's Al₂Hf₂O₇ on 4H-SiC, the insulator's conduction edge over the channel's valence edge is 0.24 eV below one group's measured value, and the barrier for holes is 1.01 eV above one group's measured value. This design may miss by another amount.", "quench_ps": 13.8, "barriers_ev": {"electrons": 0.392, "holes": 3.008}, "r2scan_gap_at_one_k_point_ev": 2.69, "largest_force_left_ev_angstrom": 0.091, "structure_from_learned_potential": {"lattice_angstrom": [[9.228, 5.328, 0.0], [-9.228, 5.328, 0.0], [0.0, 0.0, 44.594]], "sites_fractional": [["Si", 0.9975, 0.5014, 0.6131], ["Si", 0.1716, 0.8388, 0.6157], ["Si", 0.003, 0.0055, 0.6146], ["Si", 0.1648, 0.3367, 0.6141], ["Si", 0.3359, 0.6703, 0.6153], ["Si", 0.3372, 0.1696, 0.6116], ["Si", 0.4962, 0.4992, 0.615], ["Si", 0.6699, 0.839, 0.6164], ["Si", 0.5003, 0.0026, 0.6142], ["Si", 0.6667, 0.338, 0.616], ["Si", 0.834, 0.6695, 0.6151], ["Si", 0.8329, 0.1692, 0.6154], ["C", 0.1676, 0.6699, 0.6013], ["C", 0.3341, 0.0005, 0.5995], ["C", 0.169, 0.1714, 0.6002], ["C", 0.3324, 0.5023, 0.6006], ["C", 0.5024, 0.8365, 0.6012], ["C", 0.5025, 0.3374, 0.5997], ["C", 0.6659, 0.6686, 0.602], ["C", 0.8348, 0.004, 0.6008], ["C", 0.6672, 0.1705, 0.6013], ["C", 0.8322, 0.5031, 0.6003], ["C", 0.0025, 0.836, 0.6015], ["C", 0.9984, 0.3346, 0.6003], ["Si", 0.167, 0.6677, 0.5584], ["Si", 0.3332, 0.9993, 0.5576], ["Si", 0.1667, 0.1675, 0.5579], ["Si", 0.3333, 0.5004, 0.5582], ["Si", 0.5008, 0.8339, 0.5585], ["Si", 0.501, 0.3345, 0.5578], ["Si", 0.6664, 0.6671, 0.5588], ["Si", 0.8332, 0.0006, 0.5585], ["Si", 0.6668, 0.1674, 0.5585], ["Si", 0.8326, 0.5005, 0.5581], ["Si", 0.0004, 0.8335, 0.5586], ["Si", 0.9994, 0.3331, 0.558], ["C", 0.1667, 0.5, 0.5441], ["C", 0.3333, 0.8333, 0.5441], ["C", 0.1667, 1.0, 0.5441], ["C", 0.3333, 0.3333, 0.5441], ["C", 0.5, 0.6667, 0.5441], ["C", 0.5, 0.1667, 0.5441], ["C", 0.6667, 0.5, 0.5441], ["C", 0.8333, 0.8333, 0.5441], ["C", 0.6667, 1.0, 0.5441], ["C", 0.8333, 0.3333, 0.5441], ["C", 0.0, 0.6667, 0.5441], ["C", 0.0, 0.1667, 0.5441], ["Si", 0.1667, 0.5, 0.5016], ["Si", 0.3333, 0.8333, 0.5016], ["Si", 0.1667, 1.0, 0.5016], ["Si", 0.3333, 0.3333, 0.5016], ["Si", 0.5, 0.6667, 0.5016], ["Si", 0.5, 0.1667, 0.5016], ["Si", 0.6667, 0.5, 0.5016], ["Si", 0.8333, 0.8333, 0.5016], ["Si", 0.6667, 1.0, 0.5016], ["Si", 0.8333, 0.3333, 0.5016], ["Si", 0.0, 0.6667, 0.5016], ["Si", 0.0, 0.1667, 0.5016], ["C", 0.1667, 0.6667, 0.4875], ["C", 0.3333, 0.0, 0.4875], ["C", 0.1667, 0.1667, 0.4875], ["C", 0.3333, 0.5, 0.4875], ["C", 0.5, 0.8333, 0.4875], ["C", 0.5, 0.3333, 0.4875], ["C", 0.6667, 0.6667, 0.4875], ["C", 0.8333, 0.0, 0.4875], ["C", 0.6667, 0.1667, 0.4875], ["C", 0.8333, 0.5, 0.4875], ["C", 0.0, 0.8333, 0.4875], ["C", 0.0, 0.3333, 0.4875], ["Si", 0.1667, 0.6667, 0.4451], ["Si", 0.3333, 0.0, 0.4451], ["Si", 0.1667, 0.1667, 0.4451], ["Si", 0.3333, 0.5, 0.4451], ["Si", 0.5, 0.8333, 0.4451], ["Si", 0.5, 0.3333, 0.4451], ["Si", 0.6667, 0.6667, 0.4451], ["Si", 0.8333, 0.0, 0.4451], ["Si", 0.6667, 0.1667, 0.4451], ["Si", 0.8333, 0.5, 0.4451], ["Si", 0.0, 0.8333, 0.4451], ["Si", 0.0, 0.3333, 0.4451], ["C", 1.0, 0.5, 0.4311], ["C", 0.1667, 0.8333, 0.4311], ["C", 0.0, 0.0, 0.4311], ["C", 0.1667, 0.3333, 0.4311], ["C", 0.3333, 0.6667, 0.4311], ["C", 0.3333, 0.1667, 0.4311], ["C", 0.5, 0.5, 0.4311], ["C", 0.6667, 0.8333, 0.4311], ["C", 0.5, 1.0, 0.4311], ["C", 0.6667, 0.3333, 0.4311], ["C", 0.8333, 0.6667, 0.4311], ["C", 0.8333, 0.1667, 0.4311], ["Si", 1.0, 0.5, 0.3887], ["Si", 0.1667, 0.8333, 0.3887], ["Si", 0.0, 0.0, 0.3887], ["Si", 0.1667, 0.3333, 0.3887], ["Si", 0.3333, 0.6667, 0.3887], ["Si", 0.3333, 0.1667, 0.3887], ["Si", 0.5, 0.5, 0.3887], ["Si", 0.6667, 0.8333, 0.3887], ["Si", 0.5, 1.0, 0.3887], ["Si", 0.6667, 0.3333, 0.3887], ["Si", 0.8333, 0.6667, 0.3887], ["Si", 0.8333, 0.1667, 0.3887], ["C", 0.1667, 0.6667, 0.3745], ["C", 0.3333, 0.0, 0.3745], ["C", 0.1667, 0.1667, 0.3745], ["C", 0.3333, 0.5, 0.3745], ["C", 0.5, 0.8333, 0.3745], ["C", 0.5, 0.3333, 0.3745], ["C", 0.6667, 0.6667, 0.3745], ["C", 0.8333, 0.0, 0.3745], ["C", 0.6667, 0.1667, 0.3745], ["C", 0.8333, 0.5, 0.3745], ["C", 0.0, 0.8333, 0.3745], ["C", 0.0, 0.3333, 0.3745], ["H", 0.1667, 0.6667, 0.3505], ["H", 0.3333, 0.0, 0.3505], ["H", 0.1667, 0.1667, 0.3505], ["H", 0.3333, 0.5, 0.3505], ["H", 0.5, 0.8333, 0.3505], ["H", 0.5, 0.3333, 0.3505], ["H", 0.6667, 0.6667, 0.3505], ["H", 0.8333, 0.0, 0.3505], ["H", 0.6667, 0.1667, 0.3505], ["H", 0.8333, 0.5, 0.3505], ["H", 0.0, 0.8333, 0.3505], ["H", 0.0, 0.3333, 0.3505], ["Si", 0.0007, 0.5011, 0.9995], ["Si", 0.1672, 0.8344, 0.9996], ["Si", 0.0006, 0.0031, 0.9999], ["Si", 0.17, 0.3357, 0.9987], ["Si", 0.3315, 0.6669, 0.0006], ["Si", 0.3338, 0.1733, 0.9985], ["Si", 0.5026, 0.5039, 0.0009], ["Si", 0.6683, 0.8376, 0.0008], ["Si", 0.4953, 0.0007, 0.0], ["Si", 0.6677, 0.337, 0.9999], ["Si", 0.8393, 0.668, 0.0011], ["Si", 0.8302, 0.1659, 0.9987], ["C", 0.1664, 0.6676, 0.0143], ["C", 0.3311, 0.0036, 0.0133], ["C", 0.167, 0.1697, 0.0136], ["C", 0.3342, 0.5021, 0.0143], ["C", 0.4993, 0.8344, 0.014], ["C", 0.501, 0.3365, 0.0142], ["C", 0.6706, 0.6701, 0.0137], ["C", 0.8335, 0.0023, 0.0143], ["C", 0.6645, 0.1673, 0.0136], ["C", 0.8357, 0.5009, 0.0145], ["C", 0.0027, 0.8363, 0.0144], ["C", 0.0008, 0.3338, 0.0123], ["Si", 0.1664, 0.6667, 0.0565], ["Si", 0.3327, 0.001, 0.056], ["Si", 0.1669, 0.1674, 0.056], ["Si", 0.333, 0.4999, 0.0565], ["Si", 0.5, 0.8337, 0.0565], ["Si", 0.5, 0.3335, 0.0563], ["Si", 0.6675, 0.6672, 0.0565], ["Si", 0.8333, 0.0006, 0.0564], ["Si", 0.6662, 0.1667, 0.0561], ["Si", 0.8338, 0.5, 0.0566], ["Si", 0.0009, 0.834, 0.0565], ["Si", 0.0002, 0.3332, 0.0556], ["C", 0.1667, 0.5, 0.0705], ["C", 0.3333, 0.8333, 0.0705], ["C", 0.1667, 1.0, 0.0705], ["C", 0.3333, 0.3333, 0.0705], ["C", 0.5, 0.6667, 0.0705], ["C", 0.5, 0.1667, 0.0705], ["C", 0.6667, 0.5, 0.0705], ["C", 0.8333, 0.8333, 0.0705], ["C", 0.6667, 1.0, 0.0705], ["C", 0.8333, 0.3333, 0.0705], ["C", 0.0, 0.6667, 0.0705], ["C", 0.0, 0.1667, 0.0705], ["Si", 0.1667, 0.5, 0.1129], ["Si", 0.3333, 0.8333, 0.1129], ["Si", 0.1667, 1.0, 0.1129], ["Si", 0.3333, 0.3333, 0.1129], ["Si", 0.5, 0.6667, 0.1129], ["Si", 0.5, 0.1667, 0.1129], ["Si", 0.6667, 0.5, 0.1129], ["Si", 0.8333, 0.8333, 0.1129], ["Si", 0.6667, 1.0, 0.1129], ["Si", 0.8333, 0.3333, 0.1129], ["Si", 0.0, 0.6667, 0.1129], ["Si", 0.0, 0.1667, 0.1129], ["C", 0.1667, 0.6667, 0.1271], ["C", 0.3333, 0.0, 0.1271], ["C", 0.1667, 0.1667, 0.1271], ["C", 0.3333, 0.5, 0.1271], ["C", 0.5, 0.8333, 0.1271], ["C", 0.5, 0.3333, 0.1271], ["C", 0.6667, 0.6667, 0.1271], ["C", 0.8333, 0.0, 0.1271], ["C", 0.6667, 0.1667, 0.1271], ["C", 0.8333, 0.5, 0.1271], ["C", 0.0, 0.8333, 0.1271], ["C", 0.0, 0.3333, 0.1271], ["Si", 0.1667, 0.6667, 0.1694], ["Si", 0.3333, 0.0, 0.1694], ["Si", 0.1667, 0.1667, 0.1694], ["Si", 0.3333, 0.5, 0.1694], ["Si", 0.5, 0.8333, 0.1694], ["Si", 0.5, 0.3333, 0.1694], ["Si", 0.6667, 0.6667, 0.1694], ["Si", 0.8333, 0.0, 0.1694], ["Si", 0.6667, 0.1667, 0.1694], ["Si", 0.8333, 0.5, 0.1694], ["Si", 0.0, 0.8333, 0.1694], ["Si", 0.0, 0.3333, 0.1694], ["C", 1.0, 0.5, 0.1834], ["C", 0.1667, 0.8333, 0.1834], ["C", 0.0, 0.0, 0.1834], ["C", 0.1667, 0.3333, 0.1834], ["C", 0.3333, 0.6667, 0.1834], ["C", 0.3333, 0.1667, 0.1834], ["C", 0.5, 0.5, 0.1834], ["C", 0.6667, 0.8333, 0.1834], ["C", 0.5, 1.0, 0.1834], ["C", 0.6667, 0.3333, 0.1834], ["C", 0.8333, 0.6667, 0.1834], ["C", 0.8333, 0.1667, 0.1834], ["Si", 1.0, 0.5, 0.2258], ["Si", 0.1667, 0.8333, 0.2258], ["Si", 0.0, 0.0, 0.2258], ["Si", 0.1667, 0.3333, 0.2258], ["Si", 0.3333, 0.6667, 0.2258], ["Si", 0.3333, 0.1667, 0.2258], ["Si", 0.5, 0.5, 0.2258], ["Si", 0.6667, 0.8333, 0.2258], ["Si", 0.5, 1.0, 0.2258], ["Si", 0.6667, 0.3333, 0.2258], ["Si", 0.8333, 0.6667, 0.2258], ["Si", 0.8333, 0.1667, 0.2258], ["C", 0.1667, 0.6667, 0.24], ["C", 0.3333, 0.0, 0.24], ["C", 0.1667, 0.1667, 0.24], ["C", 0.3333, 0.5, 0.24], ["C", 0.5, 0.8333, 0.24], ["C", 0.5, 0.3333, 0.24], ["C", 0.6667, 0.6667, 0.24], ["C", 0.8333, 0.0, 0.24], ["C", 0.6667, 0.1667, 0.24], ["C", 0.8333, 0.5, 0.24], ["C", 0.0, 0.8333, 0.24], ["C", 0.0, 0.3333, 0.24], ["H", 0.1667, 0.6667, 0.264], ["H", 0.3333, 0.0, 0.264], ["H", 0.1667, 0.1667, 0.264], ["H", 0.3333, 0.5, 0.264], ["H", 0.5, 0.8333, 0.264], ["H", 0.5, 0.3333, 0.264], ["H", 0.6667, 0.6667, 0.264], ["H", 0.8333, 0.0, 0.264], ["H", 0.6667, 0.1667, 0.264], ["H", 0.8333, 0.5, 0.264], ["H", 0.0, 0.8333, 0.264], ["H", 0.0, 0.3333, 0.264], ["O", 0.1122, 0.8651, 0.8628], ["Al", 0.4655, 0.1606, 0.8993], ["Sc", 0.5173, 0.5227, 0.8795], ["O", 0.9611, 0.031, 0.7169], ["Sc", 0.4947, 0.6803, 0.9365], ["O", 0.0059, 0.51, 0.9623], ["O", 0.498, 0.51, 0.9637], ["Al", 0.9108, 0.4749, 0.804], ["O", 0.6863, 0.8526, 0.6528], ["O", 0.213, 0.4161, 0.7712], ["O", 0.2237, 0.1134, 0.7543], ["O", 0.4756, 0.0773, 0.7033], ["Al", 0.86, 0.1903, 0.8811], ["O", 0.9897, 0.9942, 0.9637], ["Sc", 0.1398, 0.4762, 0.9314], ["O", 0.6767, 0.9538, 0.7155], ["O", 0.9671, 0.9393, 0.8036], ["Al", 0.3494, 0.1583, 0.828], ["Sc", 0.2984, 0.2899, 0.6765], ["O", 0.745, 0.8423, 0.7574], ["O", 0.2564, 0.9887, 0.8084], ["O", 0.7688, 0.0128, 0.8984], ["Al", 0.6126, 0.4096, 0.7808], ["Sc", 0.1868, 0.7919, 0.8297], ["O", 0.4681, 0.1771, 0.8587], ["O", 0.4771, 0.8406, 0.9193], ["Sc", 0.8562, 0.8764, 0.6781], ["Al", 0.8062, 0.3812, 0.7335], ["O", 0.6666, 0.3513, 0.6525], ["O", 0.9811, 0.6208, 0.8293], ["O", 0.6326, 0.3065, 0.7508], ["Al", 0.7081, 0.84, 0.8813], ["O", 0.1063, 0.564, 0.6998], ["O", 0.2034, 0.1906, 0.8301], ["O", 0.2335, 0.3938, 0.7077], ["O", 0.3463, 0.7655, 0.827], ["Sc", 0.0225, 0.9957, 0.8461], ["O", 0.949, 0.1416, 0.8519], ["O", 0.9928, 0.8042, 0.9147], ["O", 0.5415, 0.7249, 0.8651], ["O", 0.9874, 0.4961, 0.6498], ["Al", 0.6136, 0.7709, 0.7272], ["O", 0.674, 0.709, 0.9105], ["O", 0.6786, 0.9246, 0.8185], ["O", 0.8365, 0.671, 0.6528], ["O", 0.7242, 0.3604, 0.8081], ["O", 0.8254, 0.5281, 0.7109], ["Al", 0.003, 0.6582, 0.9386], ["Al", 0.6525, 0.318, 0.8453], ["O", 0.8908, 0.1611, 0.7695], ["Al", 0.5071, 0.7679, 0.8291], ["O", 0.6829, 0.4835, 0.8623], ["O", 0.5007, 0.3391, 0.9133], ["Al", 0.8323, 0.0287, 0.7412], ["Sc", 0.3614, 0.4269, 0.8058], ["Sc", 0.8888, 0.6561, 0.8731], ["O", 0.1641, 0.6727, 0.9185], ["O", 0.5248, 0.6383, 0.8067], ["Sc", 0.8215, 0.1447, 0.8182], ["Sc", 0.2989, 0.6002, 0.6916], ["O", 0.337, 0.1978, 0.9624], ["Al", 0.341, 0.4574, 0.7413], ["Al", 0.0269, 0.3479, 0.774], ["O", 0.1669, 0.8187, 0.9626], ["Sc", 0.6548, 0.0895, 0.685], ["O", 0.3415, 0.6724, 0.6515], ["Al", 0.1255, 0.9842, 0.7823], ["Al", 0.3202, 0.8361, 0.9373], ["O", 0.812, 0.1521, 0.9626], ["Al", 0.1013, 0.9862, 0.7235], ["Sc", 0.0139, 0.6659, 0.6789], ["O", 0.1569, 0.3376, 0.6514], ["O", 0.4906, 0.0082, 0.6512], ["Sc", 0.8511, 0.6983, 0.7379], ["O", 0.0245, 0.3275, 0.8976], ["O", 0.8319, 0.1792, 0.6527], ["O", 0.4583, 0.421, 0.7624], ["O", 0.0069, 0.0099, 0.6508], ["O", 0.6684, 0.8358, 0.9631], ["O", 0.1924, 0.3506, 0.9616], ["Al", 0.3646, 0.354, 0.9428], ["O", 0.3523, 0.44, 0.8523], ["O", 0.4775, 0.3173, 0.8103], ["Sc", 0.4256, 0.2016, 0.731], ["O", 0.6418, 0.1998, 0.9114], ["O", 0.2466, 0.0858, 0.6981], ["O", 0.8506, 0.5265, 0.9126], ["O", 0.8594, 0.6735, 0.9641], ["O", 0.3238, 0.991, 0.9118], ["O", 0.1478, 0.1064, 0.8889], ["Sc", 0.9958, 0.3503, 0.6781], ["Sc", 0.6497, 0.0335, 0.9354], ["O", 0.9407, 0.4529, 0.7633], ["O", 0.4751, 0.984, 0.9634], ["O", 0.4804, 0.4796, 0.6519], ["O", 0.1897, 0.8511, 0.6536], ["O", 0.4299, 0.6477, 0.7294], ["O", 0.6997, 0.6953, 0.7066], ["O", 0.3267, 0.6661, 0.9633], ["O", 0.8282, 0.2617, 0.7094], ["O", 0.9966, 0.819, 0.7012], ["O", 0.6744, 0.3507, 0.9642], ["Al", 0.6891, 0.3774, 0.9264], ["O", 0.9876, 0.3624, 0.8118], ["Sc", 0.6496, 0.4966, 0.6791], ["Sc", 0.1687, 0.2889, 0.8715], ["Sc", 0.8482, 0.8299, 0.9413], ["O", 0.7563, 0.2282, 0.8547], ["O", 0.0453, 0.8479, 0.7551], ["O", 0.3443, 0.4704, 0.9138], ["Sc", 0.7473, 0.7748, 0.7998], ["Al", 0.344, 0.0259, 0.6718], ["O", 0.8328, 0.8128, 0.8591], ["Al", 0.1516, 0.9485, 0.899], ["O", 0.345, 0.1643, 0.6481], ["O", 0.4736, 0.3629, 0.7035], ["O", 0.7549, 0.5993, 0.7785]]}, "structure_after_r2scan": {"lattice_angstrom": [[9.228, 5.328, 0.0], [-9.228, 5.328, 0.0], [0.0, 0.0, 44.594]], "sites_fractional": [["Si", 0.9963, 0.4981, 0.6128], ["Si", 0.1712, 0.8353, 0.6153], ["Si", 0.0033, 0.0037, 0.615], ["Si", 0.1669, 0.337, 0.6145], ["Si", 0.3362, 0.6694, 0.6151], ["Si", 0.3376, 0.1658, 0.6118], ["Si", 0.4954, 0.4968, 0.6156], ["Si", 0.6704, 0.8368, 0.6165], ["Si", 0.5009, 0.0002, 0.6135], ["Si", 0.6667, 0.3355, 0.6153], ["Si", 0.8343, 0.6667, 0.615], ["Si", 0.8317, 0.1657, 0.6147], ["C", 0.1669, 0.6669, 0.6012], ["C", 0.334, 0.9979, 0.5993], ["C", 0.1697, 0.1702, 0.6008], ["C", 0.3332, 0.5015, 0.6007], ["C", 0.5033, 0.8347, 0.6009], ["C", 0.5014, 0.3352, 0.5999], ["C", 0.6657, 0.6662, 0.6024], ["C", 0.8353, 0.0015, 0.6007], ["C", 0.6672, 0.1684, 0.6008], ["C", 0.8323, 0.5011, 0.6], ["C", 0.0024, 0.8345, 0.6016], ["C", 0.9991, 0.3322, 0.6004], ["Si", 0.1667, 0.6671, 0.5584], ["Si", 0.3331, 0.9989, 0.5575], ["Si", 0.1669, 0.1676, 0.5582], ["Si", 0.3334, 0.5001, 0.5583], ["Si", 0.501, 0.8335, 0.5585], ["Si", 0.5007, 0.3342, 0.558], ["Si", 0.6662, 0.6664, 0.559], ["Si", 0.8333, 0.0001, 0.5585], ["Si", 0.6668, 0.1671, 0.5583], ["Si", 0.8326, 0.5002, 0.558], ["Si", 0.0004, 0.8332, 0.5586], ["Si", 0.9998, 0.3326, 0.558], ["C", 0.1667, 0.5, 0.5441], ["C", 0.3333, 0.8333, 0.5441], ["C", 0.1667, 1.0, 0.5441], ["C", 0.3333, 0.3333, 0.5441], ["C", 0.5, 0.6667, 0.5441], ["C", 0.5, 0.1667, 0.5441], ["C", 0.6667, 0.5, 0.5441], ["C", 0.8333, 0.8333, 0.5441], ["C", 0.6667, 1.0, 0.5441], ["C", 0.8333, 0.3333, 0.5441], ["C", 0.0, 0.6667, 0.5441], ["C", 0.0, 0.1667, 0.5441], ["Si", 0.1667, 0.5, 0.5016], ["Si", 0.3333, 0.8333, 0.5016], ["Si", 0.1667, 1.0, 0.5016], ["Si", 0.3333, 0.3333, 0.5016], ["Si", 0.5, 0.6667, 0.5016], ["Si", 0.5, 0.1667, 0.5016], ["Si", 0.6667, 0.5, 0.5016], ["Si", 0.8333, 0.8333, 0.5016], ["Si", 0.6667, 1.0, 0.5016], ["Si", 0.8333, 0.3333, 0.5016], ["Si", 0.0, 0.6667, 0.5016], ["Si", 0.0, 0.1667, 0.5016], ["C", 0.1667, 0.6667, 0.4875], ["C", 0.3333, 0.0, 0.4875], ["C", 0.1667, 0.1667, 0.4875], ["C", 0.3333, 0.5, 0.4875], ["C", 0.5, 0.8333, 0.4875], ["C", 0.5, 0.3333, 0.4875], ["C", 0.6667, 0.6667, 0.4875], ["C", 0.8333, 0.0, 0.4875], ["C", 0.6667, 0.1667, 0.4875], ["C", 0.8333, 0.5, 0.4875], ["C", 0.0, 0.8333, 0.4875], ["C", 0.0, 0.3333, 0.4875], ["Si", 0.1667, 0.6667, 0.4451], ["Si", 0.3333, 0.0, 0.4451], ["Si", 0.1667, 0.1667, 0.4451], ["Si", 0.3333, 0.5, 0.4451], ["Si", 0.5, 0.8333, 0.4451], ["Si", 0.5, 0.3333, 0.4451], ["Si", 0.6667, 0.6667, 0.4451], ["Si", 0.8333, 0.0, 0.4451], ["Si", 0.6667, 0.1667, 0.4451], ["Si", 0.8333, 0.5, 0.4451], ["Si", 0.0, 0.8333, 0.4451], ["Si", 0.0, 0.3333, 0.4451], ["C", 1.0, 0.5, 0.4311], ["C", 0.1667, 0.8333, 0.4311], ["C", 0.0, 0.0, 0.4311], ["C", 0.1667, 0.3333, 0.4311], ["C", 0.3333, 0.6667, 0.4311], ["C", 0.3333, 0.1667, 0.4311], ["C", 0.5, 0.5, 0.4311], ["C", 0.6667, 0.8333, 0.4311], ["C", 0.5, 1.0, 0.4311], ["C", 0.6667, 0.3333, 0.4311], ["C", 0.8333, 0.6667, 0.4311], ["C", 0.8333, 0.1667, 0.4311], ["Si", 1.0, 0.5, 0.3887], ["Si", 0.1667, 0.8333, 0.3887], ["Si", 0.0, 0.0, 0.3887], ["Si", 0.1667, 0.3333, 0.3887], ["Si", 0.3333, 0.6667, 0.3887], ["Si", 0.3333, 0.1667, 0.3887], ["Si", 0.5, 0.5, 0.3887], ["Si", 0.6667, 0.8333, 0.3887], ["Si", 0.5, 1.0, 0.3887], ["Si", 0.6667, 0.3333, 0.3887], ["Si", 0.8333, 0.6667, 0.3887], ["Si", 0.8333, 0.1667, 0.3887], ["C", 0.1667, 0.6667, 0.3745], ["C", 0.3333, 0.0, 0.3745], ["C", 0.1667, 0.1667, 0.3745], ["C", 0.3333, 0.5, 0.3745], ["C", 0.5, 0.8333, 0.3745], ["C", 0.5, 0.3333, 0.3745], ["C", 0.6667, 0.6667, 0.3745], ["C", 0.8333, 0.0, 0.3745], ["C", 0.6667, 0.1667, 0.3745], ["C", 0.8333, 0.5, 0.3745], ["C", 0.0, 0.8333, 0.3745], ["C", 0.0, 0.3333, 0.3745], ["H", 0.1667, 0.6667, 0.3505], ["H", 0.3333, 0.0, 0.3505], ["H", 0.1667, 0.1667, 0.3505], ["H", 0.3333, 0.5, 0.3505], ["H", 0.5, 0.8333, 0.3505], ["H", 0.5, 0.3333, 0.3505], ["H", 0.6667, 0.6667, 0.3505], ["H", 0.8333, 0.0, 0.3505], ["H", 0.6667, 0.1667, 0.3505], ["H", 0.8333, 0.5, 0.3505], ["H", 0.0, 0.8333, 0.3505], ["H", 0.0, 0.3333, 0.3505], ["Si", 0.9986, 0.4971, 0.9999], ["Si", 0.1649, 0.83, 0.9996], ["Si", 0.9985, 0.9989, 0.9998], ["Si", 0.1674, 0.332, 0.999], ["Si", 0.3298, 0.6635, 0.0007], ["Si", 0.3315, 0.1689, 0.9987], ["Si", 0.5, 0.4993, 0.001], ["Si", 0.6664, 0.8336, 0.0007], ["Si", 0.4937, 0.9969, 0.0], ["Si", 0.6654, 0.3333, 0.9999], ["Si", 0.8371, 0.6643, 0.0011], ["Si", 0.828, 0.1623, 0.9986], ["C", 0.1647, 0.6642, 0.0144], ["C", 0.3295, 0.9999, 0.0131], ["C", 0.1648, 0.1658, 0.0136], ["C", 0.3324, 0.4988, 0.0143], ["C", 0.4981, 0.8314, 0.014], ["C", 0.4991, 0.3328, 0.0142], ["C", 0.6685, 0.6664, 0.0135], ["C", 0.8319, 0.9992, 0.0141], ["C", 0.6627, 0.1644, 0.0134], ["C", 0.8336, 0.4975, 0.0144], ["C", 0.001, 0.8329, 0.0143], ["C", 0.9985, 0.3301, 0.0124], ["Si", 0.1661, 0.6661, 0.0565], ["Si", 0.3324, 0.0003, 0.056], ["Si", 0.1663, 0.1666, 0.056], ["Si", 0.3328, 0.4995, 0.0565], ["Si", 0.4998, 0.8331, 0.0564], ["Si", 0.4996, 0.3329, 0.0563], ["Si", 0.6672, 0.6667, 0.0564], ["Si", 0.833, 0.0, 0.0563], ["Si", 0.6657, 0.166, 0.056], ["Si", 0.8336, 0.4995, 0.0566], ["Si", 0.0007, 0.8335, 0.0564], ["Si", 0.9997, 0.3324, 0.0557], ["C", 0.1667, 0.5, 0.0705], ["C", 0.3333, 0.8333, 0.0705], ["C", 0.1667, 1.0, 0.0705], ["C", 0.3333, 0.3333, 0.0705], ["C", 0.5, 0.6667, 0.0705], ["C", 0.5, 0.1667, 0.0705], ["C", 0.6667, 0.5, 0.0705], ["C", 0.8333, 0.8333, 0.0705], ["C", 0.6667, 1.0, 0.0705], ["C", 0.8333, 0.3333, 0.0705], ["C", 0.0, 0.6667, 0.0705], ["C", 0.0, 0.1667, 0.0705], ["Si", 0.1667, 0.5, 0.1129], ["Si", 0.3333, 0.8333, 0.1129], ["Si", 0.1667, 1.0, 0.1129], ["Si", 0.3333, 0.3333, 0.1129], ["Si", 0.5, 0.6667, 0.1129], ["Si", 0.5, 0.1667, 0.1129], ["Si", 0.6667, 0.5, 0.1129], ["Si", 0.8333, 0.8333, 0.1129], ["Si", 0.6667, 1.0, 0.1129], ["Si", 0.8333, 0.3333, 0.1129], ["Si", 0.0, 0.6667, 0.1129], ["Si", 0.0, 0.1667, 0.1129], ["C", 0.1667, 0.6667, 0.1271], ["C", 0.3333, 0.0, 0.1271], ["C", 0.1667, 0.1667, 0.1271], ["C", 0.3333, 0.5, 0.1271], ["C", 0.5, 0.8333, 0.1271], ["C", 0.5, 0.3333, 0.1271], ["C", 0.6667, 0.6667, 0.1271], ["C", 0.8333, 0.0, 0.1271], ["C", 0.6667, 0.1667, 0.1271], ["C", 0.8333, 0.5, 0.1271], ["C", 0.0, 0.8333, 0.1271], ["C", 0.0, 0.3333, 0.1271], ["Si", 0.1667, 0.6667, 0.1694], ["Si", 0.3333, 0.0, 0.1694], ["Si", 0.1667, 0.1667, 0.1694], ["Si", 0.3333, 0.5, 0.1694], ["Si", 0.5, 0.8333, 0.1694], ["Si", 0.5, 0.3333, 0.1694], ["Si", 0.6667, 0.6667, 0.1694], ["Si", 0.8333, 0.0, 0.1694], ["Si", 0.6667, 0.1667, 0.1694], ["Si", 0.8333, 0.5, 0.1694], ["Si", 0.0, 0.8333, 0.1694], ["Si", 0.0, 0.3333, 0.1694], ["C", 1.0, 0.5, 0.1834], ["C", 0.1667, 0.8333, 0.1834], ["C", 0.0, 0.0, 0.1834], ["C", 0.1667, 0.3333, 0.1834], ["C", 0.3333, 0.6667, 0.1834], ["C", 0.3333, 0.1667, 0.1834], ["C", 0.5, 0.5, 0.1834], ["C", 0.6667, 0.8333, 0.1834], ["C", 0.5, 1.0, 0.1834], ["C", 0.6667, 0.3333, 0.1834], ["C", 0.8333, 0.6667, 0.1834], ["C", 0.8333, 0.1667, 0.1834], ["Si", 1.0, 0.5, 0.2258], ["Si", 0.1667, 0.8333, 0.2258], ["Si", 0.0, 0.0, 0.2258], ["Si", 0.1667, 0.3333, 0.2258], ["Si", 0.3333, 0.6667, 0.2258], ["Si", 0.3333, 0.1667, 0.2258], ["Si", 0.5, 0.5, 0.2258], ["Si", 0.6667, 0.8333, 0.2258], ["Si", 0.5, 1.0, 0.2258], ["Si", 0.6667, 0.3333, 0.2258], ["Si", 0.8333, 0.6667, 0.2258], ["Si", 0.8333, 0.1667, 0.2258], ["C", 0.1667, 0.6667, 0.24], ["C", 0.3333, 0.0, 0.24], ["C", 0.1667, 0.1667, 0.24], ["C", 0.3333, 0.5, 0.24], ["C", 0.5, 0.8333, 0.24], ["C", 0.5, 0.3333, 0.24], ["C", 0.6667, 0.6667, 0.24], ["C", 0.8333, 0.0, 0.24], ["C", 0.6667, 0.1667, 0.24], ["C", 0.8333, 0.5, 0.24], ["C", 0.0, 0.8333, 0.24], ["C", 0.0, 0.3333, 0.24], ["H", 0.1667, 0.6667, 0.264], ["H", 0.3333, 0.0, 0.264], ["H", 0.1667, 0.1667, 0.264], ["H", 0.3333, 0.5, 0.264], ["H", 0.5, 0.8333, 0.264], ["H", 0.5, 0.3333, 0.264], ["H", 0.6667, 0.6667, 0.264], ["H", 0.8333, 0.0, 0.264], ["H", 0.6667, 0.1667, 0.264], ["H", 0.8333, 0.5, 0.264], ["H", 0.0, 0.8333, 0.264], ["H", 0.0, 0.3333, 0.264], ["O", 0.1086, 0.8458, 0.8632], ["Al", 0.4612, 0.147, 0.8998], ["Sc", 0.5126, 0.5045, 0.8801], ["O", 0.9577, 0.0088, 0.7173], ["Sc", 0.4911, 0.6699, 0.9367], ["O", 0.0026, 0.5022, 0.9625], ["O", 0.4927, 0.5018, 0.9638], ["Al", 0.9102, 0.4532, 0.8044], ["O", 0.689, 0.8512, 0.6531], ["O", 0.212, 0.3975, 0.7717], ["O", 0.2231, 0.0922, 0.7545], ["O", 0.4765, 0.0608, 0.7029], ["Al", 0.855, 0.1714, 0.881], ["O", 0.9861, 0.9867, 0.9636], ["Sc", 0.1315, 0.4629, 0.9313], ["O", 0.6722, 0.9346, 0.716], ["O", 0.9642, 0.9165, 0.8039], ["Al", 0.3455, 0.1384, 0.8283], ["Sc", 0.2903, 0.2652, 0.6772], ["O", 0.7397, 0.8205, 0.7571], ["O", 0.2537, 0.9681, 0.809], ["O", 0.7647, 0.9944, 0.8985], ["Al", 0.611, 0.3897, 0.7808], ["Sc", 0.1848, 0.7713, 0.8303], ["O", 0.4642, 0.1601, 0.8592], ["O", 0.4728, 0.8287, 0.9189], ["Sc", 0.8588, 0.8614, 0.6774], ["Al", 0.8046, 0.3625, 0.7335], ["O", 0.6661, 0.3466, 0.6517], ["O", 0.9793, 0.6001, 0.8296], ["O", 0.6315, 0.2881, 0.7507], ["Al", 0.702, 0.8215, 0.8811], ["O", 0.1138, 0.5451, 0.6978], ["O", 0.1986, 0.1698, 0.8296], ["O", 0.2279, 0.3612, 0.7091], ["O", 0.3423, 0.7421, 0.8256], ["Sc", 0.0184, 0.9755, 0.8463], ["O", 0.9441, 0.1213, 0.8521], ["O", 0.9883, 0.7919, 0.9147], ["O", 0.5374, 0.7049, 0.8646], ["O", 0.9808, 0.4865, 0.6494], ["Al", 0.6094, 0.7505, 0.7265], ["O", 0.6676, 0.6931, 0.9108], ["O", 0.6759, 0.9031, 0.8182], ["O", 0.8384, 0.6662, 0.6527], ["O", 0.7232, 0.3437, 0.8083], ["O", 0.8271, 0.5113, 0.7108], ["Al", 0.9993, 0.6496, 0.9394], ["Al", 0.6485, 0.3, 0.8453], ["O", 0.888, 0.139, 0.7696], ["Al", 0.504, 0.7466, 0.8285], ["O", 0.6808, 0.4663, 0.8625], ["O", 0.4964, 0.3266, 0.9132], ["Al", 0.828, 0.0067, 0.7412], ["Sc", 0.3592, 0.4056, 0.8057], ["Sc", 0.8864, 0.6387, 0.8734], ["O", 0.1591, 0.6604, 0.9185], ["O", 0.5228, 0.6166, 0.8065], ["Sc", 0.8169, 0.1227, 0.818], ["Sc", 0.3002, 0.5625, 0.6873], ["O", 0.3327, 0.1903, 0.9625], ["Al", 0.3376, 0.4366, 0.7414], ["Al", 0.025, 0.3259, 0.7739], ["O", 0.163, 0.8099, 0.9626], ["Sc", 0.6529, 0.0666, 0.6842], ["O", 0.3423, 0.6737, 0.6513], ["Al", 0.1237, 0.9639, 0.7826], ["Al", 0.317, 0.8229, 0.9381], ["O", 0.8093, 0.1476, 0.9624], ["Al", 0.1, 0.9673, 0.724], ["Sc", 0.0214, 0.654, 0.6787], ["O", 0.1643, 0.3439, 0.6525], ["O", 0.4924, 0.0024, 0.6504], ["Sc", 0.8494, 0.6804, 0.7375], ["O", 0.0193, 0.3113, 0.897], ["O", 0.8284, 0.1707, 0.652], ["O", 0.4547, 0.3977, 0.7622], ["O", 0.0088, 0.0087, 0.6513], ["O", 0.6654, 0.8296, 0.9628], ["O", 0.1879, 0.3447, 0.9618], ["Al", 0.3585, 0.3455, 0.9434], ["O", 0.3494, 0.4189, 0.8523], ["O", 0.476, 0.2964, 0.8104], ["Sc", 0.4252, 0.1829, 0.731], ["O", 0.6382, 0.1876, 0.9116], ["O", 0.245, 0.0658, 0.6984], ["O", 0.8482, 0.5148, 0.913], ["O", 0.8566, 0.6682, 0.964], ["O", 0.3206, 0.9773, 0.9122], ["O", 0.145, 0.0899, 0.8884], ["Sc", 0.9871, 0.3377, 0.6773], ["Sc", 0.6471, 0.0204, 0.9359], ["O", 0.9386, 0.4308, 0.7634], ["O", 0.4735, 0.9756, 0.9633], ["O", 0.4773, 0.4766, 0.6528], ["O", 0.1895, 0.8431, 0.6533], ["O", 0.4268, 0.6212, 0.727], ["O", 0.7007, 0.6799, 0.7059], ["O", 0.325, 0.6628, 0.9633], ["O", 0.8247, 0.2432, 0.709], ["O", 0.9976, 0.8021, 0.7013], ["O", 0.6696, 0.3445, 0.9641], ["Al", 0.6851, 0.3655, 0.9265], ["O", 0.9856, 0.3397, 0.8119], ["Sc", 0.6473, 0.4838, 0.679], ["Sc", 0.1624, 0.2709, 0.8708], ["Sc", 0.8461, 0.8243, 0.9408], ["O", 0.7505, 0.2066, 0.8542], ["O", 0.0422, 0.8282, 0.7553], ["O", 0.3399, 0.4593, 0.9138], ["Sc", 0.7444, 0.7529, 0.7993], ["Al", 0.3456, 0.0128, 0.6714], ["O", 0.8292, 0.7942, 0.8598], ["Al", 0.1489, 0.9328, 0.8991], ["O", 0.3459, 0.1534, 0.6482], ["O", 0.4717, 0.3419, 0.7026], ["O", 0.7506, 0.5795, 0.7779]]}, "definitions": "The barrier for holes is the channel's valence edge less the insulator's, and that for electrons is the insulator's conduction edge less the channel's. By our own rule, the glass's valence edge passes over one filled level for every 20 anions, which in oxides usually puts it 0.2 to 0.7 eV under the highest, and with nitrogen can put it further. Its conduction edge passes over up to as many empty levels that are spread over fewer than ten atoms.", "notes_on_the_results": {"known_limit": "Against 12 measured cases on GaN and SiC, ten of this method's conduction edges were within about 0.8 eV, as often high as low. MgO's was about 3 eV too low, and that of an oxide of Al and Ti 1.5 eV too high. So a change in the barrier for electrons between insulators was no better than predicting none. "}, "run_times": ["r²SCAN and HSE06 on the channel's crystal (8 atoms): 8 s on 16 vCPUs (Intel Xeon).", "melt, quench and vibrations of the glass with PET-MAD, 6 runs (115 atoms): 2,733 to 3,621 s each on 4 vCPUs (AMD EPYC).", "r²SCAN relaxation of the glass in the DFT code, 6 runs (115 atoms): 91 to 997 s each on 16 vCPUs (AMD EPYC, Intel Xeon).", "levels of the glass in the DFT code, once with HSE06 and twice with dielectric-dependent PBE0, 6 runs (115 atoms): 231 to 349 s each on 16 vCPUs (AMD EPYC, Intel Xeon).", "melt and quench of the insulator on the channel with PET-MAD, 10 runs (285 atoms): 828 to 1,966 s each on 16 vCPUs (AMD EPYC, Intel Xeon).", "r²SCAN relaxation of the stack in the DFT code, 10 runs (381 atoms): 165 to 398 s each on 16 vCPUs (AMD EPYC)."]}